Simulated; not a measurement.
{"formula": "In4As3P", "space_group": "P-43m", "property": "point defect", "of": {"defect": "O on P's site"}, "method": {"name": "DD-RSH-CAM supercell at one k-point, with the atoms relaxed from where r²SCAN+rVV10 left them after a search in PBEsol, and corrected for its size, with r²SCAN+rVV10's changes of energy in a larger supercell of 96 atoms", "program": "VASP 6.6.1, with our DFT code for the band gap and the permittivities, and pydefect 0.10.1 for the correction", "known_error": "Seventeen donors' levels were 0.19 eV from measured ones on average, but the six deeper than 0.1 eV were 0.4 off and the worst 1.7; those tests had no larger supercell and no relaxation in the hybrid."}, "notes": ["Those differ slightly, which adds to the error of any difference between the runs, and can by itself fail a check.", "Charges from +1 to −3 were calculated, in a supercell of 48 atoms whose images lie 10.4 Å apart. There, at one mean-value k-point, away from Γ, VASP relaxed 18 defect structures with PBEsol, and then, with r²SCAN+rVV10, the best at each charge that the defect held. A relaxation stops, often at its first step in the second functional, once it is predicted to gain under 4 meV more in the first or 8 meV in the second, and that gain is counted. One that runs out of steps may have up to 50 meV left. The size correction (after Kumagai and Oba) uses a static permittivity of 13.9, from our DFT code's perturbation theory with r²SCAN. That functional gives this crystal a direct gap of only 0.37 eV, so the permittivity is a rough one, from a coarse k-mesh that avoids the points of high symmetry.", "A shallow level's depth isn't the hybrid's own, since the model takes its mass and permittivity from the study in r²SCAN."], "caution": "Some of these results are doubtful; see the notes after them.", "structure": {"cell": {"a": 6.032}, "sites": [["In", "4e", 0.246, 0.246, 0.246], ["As", "3c", 0, 0.5, 0.5], ["P", "1a", 0, 0, 0]], "relaxed_in": "r²SCAN+rVV10", "starting_structure": "an ordered model of a disordered alloy, made by putting other elements into a structure from the Materials Project or the Crystallography Open Database and relaxing it with the learned potential PET-OMat"}, "values": {"host_band_gap_eV": 0.71, "stable_charges": [1, 0], "transition_levels": [{"charges": "+1/0", "above_valence_band_eV": 0.71, "below_conduction_band_eV": 0.0, "kind": "shallow donor"}]}, "ground_state": {"method": "r²SCAN+rVV10", "program": "our DFT code", "energy_above_hull_meV_per_atom": 3, "magnetic_order": "none"}, "notes_on_the_results": {"notes": ["VASP then relaxed the perfect cell and five of the defect's structures in DD-RSH-CAM, on the same lattice but without dispersion forces. The perfect cell's atoms hardly moved. The valence-band top is the perfect cell's highest level, moved by r²SCAN's step from its k-point to the true top, and the gap of 0.7 eV is DD-RSH-CAM's by our DFT code. DD-RSH-CAM's share of exact exchange falls from 100% at short range to 8% at long range, which is the inverse of the crystal's electronic permittivity, and is half way between at 0.4 Å.", "With r²SCAN+rVV10, VASP also relaxed the states that are stable or nearly so in a larger supercell, of 96 atoms whose images lie 14.8 Å apart, and corrected them likewise. That changed their energies by 0.00 eV at +1 and −0.12 eV at 0. DD-RSH-CAM wasn't run in that cell, and its energies at those charges are given the same changes.", "As the Fermi level rises through the gap, the defect's charge goes from +1 to 0. (+1/0) is shallow: no deeper state of its electron was found, and a hydrogen-like model with a calculated band mass of 0.056 free-electron masses binds it by under 0.01 eV. No negative state was found to be stable in the gap (though the crossing (+1/−1) lies only 0.43 eV inside the conduction band).", "Counting from the valence-band top, the study from r²SCAN+rVV10's energies, in HSE06's gap of 0.7 eV, has (+1/0) shallow, under 0.01 eV from the conduction-band bottom by a hydrogen-like model.", "At a charge of +1, it has 4 In at 2.34 Å, where P had 4 In at 2.57 Å.", "The defect's own relaxation in DD-RSH-CAM gained 0.00 eV at +1, 0.00 eV at 0, 0.01 eV at −1, 0.02 eV at −2 and 0.03 eV at −3.", "With so narrow a gap in r²SCAN the bands are far from parabolic, so the band mass is rough, and so is a shallow level's depth. Only the nearest neighbours are listed, so longer bonds may be left out.", "Another form of this crystal is 1 meV per atom lower, so this one may be unstable to a distortion that this supercell can't hold.", "The remaining notes are on the crystal's structure and ground state.", "In r²SCAN+rVV10, a gap as narrow as this crystal's is often half the real one, or less."]}, "run_times": {"this_property": ["Our DFT code, r²SCAN DFPT permittivity and Born charges with their ground state (8 atoms, 256 k-points, further k-points of its own for the field's response): 25 s on 16 vCPUs (AMD EPYC).", "Our DFT code, RPA@r²SCAN dielectric matrix at one q-point with its ground state (8 atoms, 4 k-points, 916 empty bands, 150 eV screening cutoff): 16 s on 16 vCPUs (AMD EPYC).", "Our DFT code, DD-RSH-CAM single point (8 atoms, 5×5×5 k-mesh): 47 s on 16 vCPUs (AMD EPYC).", "Our DFT code, DD-RSH-CAM's screened stand-in single point with band energies (8 atoms, 5×5×5 k-mesh, bands at 2 k-points): 66 s on 16 vCPUs (AMD EPYC).", "Our DFT code, r²SCAN single point, 2 runs (8 atoms): 6 s (54 k-points) and 9 s (256 k-points) on 4 vCPUs (AMD EPYC).", "Our DFT code, r²SCAN single point with band energies, 4 runs (8 atoms, 5×5×5 k-mesh): from 6 s (bands at 2 k-points) to 11 s (bands at 4 k-points) on 4 vCPUs (AMD EPYC), summing to 37 s.", "Our DFT code, HSE06 single point with band energies (8 atoms, 5×5×5 k-mesh, bands at 2 k-points): 53 s on 16 vCPUs (AMD EPYC).", "Our DFT code, r²SCAN DFPT permittivity and Born charges with their ground state (8 atoms, 54 k-points): 2.2 min on 4 vCPUs (AMD EPYC).", "Our DFT code, r²SCAN DFPT Γ-point phonons with their ground state (8 atoms, 54 k-points): 11 min on 4 vCPUs (AMD EPYC).", "pydefect, finite-size charge corrections, 25 runs: 1 to 3 s each on 4 vCPUs, summing to 47 s.", "Its runs, timed or not, include those on the perfect crystal, and the semilocal search for the defect's structures."]}}